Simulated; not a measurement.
{"formula": "NbAl12", "space_group": "Im-3", "property": "plasma frequency and Fermi velocity", "method": {"name": "r²SCAN", "program": "The DFT code and BoltzTraP2 26.3.1", "known_error": "In our tests on 28 metals, its plasma frequencies missed the measured ones by 13% in the median and were mostly too high, most of all in the magnets Fe and FeSn, at 1.7 and 2.6 times the measured."}, "notes": ["BoltzTraP2 interpolated the bands from 2807 irreducible k-points. The sums over the Fermi surface are at 300 K, without spin–orbit coupling. The plasma frequency is Drude's, unscreened. All electrons are taken to have one mean free path λ, which isn't calculated. Correlations that make electrons heavier are left out."], "values": {"plasma_frequency_eV": 3.58, "rms_fermi_velocity_1e5_m_per_s": 3.93, "resistivity_times_mean_free_path_1e-16_ohm_m2": 16.9}, "structure": {"cell": {"a": 7.625}, "sites": [["Nb", "2a", 0, 0, 0], ["Al", "24g", 0, 0.1888, 0.3074]], "relaxed_in": "r²SCAN", "starting_structure": "a calculated one, made by putting other elements into a structure from the Materials Project or the Crystallography Open Database and relaxing it with the learned potential PET-OMat"}, "ground_state": {"method": "r²SCAN", "program": "dft", "energy_above_hull_meV_per_atom": 84, "magnetic_order": "none"}, "notes_on_the_results": {"notes": ["On their own k-mesh, these sums have 0.54 states per eV and atom at the Fermi level."]}, "run_times": {"this_property": ["r²SCAN single point with band energies, 2 runs (13 atoms, 6×6×6 k-mesh): 9 s (bands at 24 k-points) and 11 s (bands at 57 k-points) on 4 vCPUs (AMD EPYC).", "r²SCAN single point with band energies, 10 runs (13 atoms, 6×6×6 k-mesh): from 5 s (bands at 148 k-points) to 20 s (bands at 1,403 k-points) on 16 vCPUs (AMD EPYC), summing to 1.9 min.", "BoltzTraP2, band interpolation and Boltzmann transport, 6 runs (13 atoms): from 3 s (5 bands, 24 irreducible k-points) to 74 s (6 bands, 2,807 irreducible k-points) on 4 vCPUs (Intel Xeon), summing to 1.8 min.", "Together these used 38 vCPU-minutes."]}}